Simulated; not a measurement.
{"property": "capture of carriers at a defect's level", "host": "α-Al₂O₃", "formula": "Al2O3", "space_group": "R-3c", "defect": "Zr on a site of Al", "symbol": "Zr_Al", "level": "(+1/0)", "series": ["Capture at the levels of Zr_Al in α-Al₂O₃", "Capture at the (+1/0) level of Zr_Al in α-Al₂O₃, alone and with a neighbouring defect", "Capture at the (+1/0) level of defects on a site of Al in α-Al₂O₃", "Capture at the (+1/0) level of Zr on a cation's site, in several hosts"], "method": "Every value is calculated by DFT, and not measured, in our plane-wave PAW DFT code. Each is under its method's name: the screened hybrid HSE06; DD-r²SCAN, which is r²SCAN with a share of 1/ε∞ = 0.322 of unscreened exact exchange; the middle-range hybrid HISS; or plain r²SCAN, whose gap is too narrow. The cell has 190 sites, on r²SCAN's lattice, with one mean-value k-point and smooth cutoffs centred on 510 eV (HSE06 and HISS) and 540 eV (DD-r²SCAN and r²SCAN). Each charge's start came from a search of many sites, shapes and spins in r²SCAN and HSE06, on an earlier build. HSE06 relaxed those starts. To find two states that a downhill path joins, one charge's structure is then given the other charge and relaxed. Each method relaxed both states at those spins, and followed each along the line through the minima, with closed shells kept unpolarised. Lower electronic states were searched for at both minima's structures, and not at the other points. The points take a looser SCF tolerance than the default, which moved a test's energy by under 0.2 meV. Where the carrier leaves its orbital on the defect, the difference of the two curves is extended as a straight line. Levels have Kumagai and Oba's correction (Phys. Rev. B 89, 195205), and count from that method's own band edges. The ions beyond the cell are added, as a second vibration that a point charge displaces, to the relaxation energies, Huang–Rhys factors, light, barriers and cross-sections. Cross-sections follow Alkauskas, Yan and Van de Walle (Phys. Rev. B 90, 075202), on each method's anharmonic curves. All take HSE06's electron–phonon coupling with the bands within 26 meV of the edge, uncorrected for the cell's charge, and a point charge's Sommerfeld factor at HSE06's harmonic mean mass. That analysis is by our own code. There is no spin–orbit coupling, dispersion term, vibrational entropy or narrowing of the gap by vibrations.", "lab_check": {"result": "This kind missed most of the marks that were set before it was compared with measurements. Only its levels passed. The figures are HSE06's, mostly for Si, Ge and GaN, and no gate oxide or silicon nitride was checked.", "levels": "Passed in HSE06 and DD-r²SCAN, and missed in the other two. 55 of 57 were found, and missed by 0.13 eV on average (10% of the gap), and by up to 0.67. DD-r²SCAN's missed by 0.13, HISS's by 0.18 and r²SCAN's by 0.28. Differences within a host missed by 0.14 eV, which is 90% of their mean size, though those over 0.2 eV had the right sign in 93% of pairs. The only three in oxides (Ga₂O₃ and ZnO) were all about 0.4 eV too shallow (34 to 71% of their depth). HSE06's gaps of GaN and AlN are 8% too narrow, and the other hybrids' 5 to 16% too wide. Oxides' gaps may be further off.", "relaxation_energies": "Missed. 20 were too large by 0.17 eV on average (53% of the measured mean), as an offset and not a factor, and the other hybrids' were larger still. In GaN about 0.07 eV of that comes from how the measured ones are defined. Changes within a host were good to 28%, and those over 0.1 eV had the right sign in 96% of pairs. Ten phonon energies were 37% too low, largely as they leave out the ions beyond the cell.", "light": "Missed. All 16 energies were too low, by 0.45 eV on average (17%; DD-r²SCAN's missed by 12% and HISS's by 11%) and by up to 1.3 in ZnO, though changes over 0.2 eV within a host all had the right sign. Ten widths in GaN were within 11% on average, but their order was unreliable.", "cross_sections": "Missed badly. 30 of 44 got a value. The 16 that release under three times their relaxation energy were off by a median factor of 10, and by up to 10⁵. The other 14 were off by a median factor of about 6,000, and by up to 10¹⁰ or more, nearly all too low, as were all 7 at attractive centres.", "barriers": "Missed. The cross-sections' own had a value for only 11, which missed by 0.02 eV on average, or as much as their size. Of the 16 classical barriers on the curves, 8 were under 0.1 eV, and the rest were 0.12 to 2.3 eV. So a high barrier or a small cross-section here doesn't show that the real capture is slow."}, "known_error": "A random sample, of 69 levels of 25 defects, was repeated in HSE06 in a cell about twice as large, at one k-point. In gaps over 2 eV the levels moved by 0.3% of the gap on average, the relaxation energies by 1.5% of their mean and the barriers by 5% of theirs. In narrower gaps those were 1.3%, 7% and 27%, the last mostly in a few cases. Cross-sections typically moved under twofold, but at worst by over 10⁵ (in Ge). By the later, fuller set of those repeats, about one in nine distances between the minima, and one in seven Huang–Rhys factors, moved by 10% or more. Searching 26 crossings in all coordinates changed their barriers by about 20% of their mean, and lowered 5 by over 0.1 eV. In a small cell, VASP's HSE06 repeated 172 sums of the two relaxation energies to 0.3% of their mean in the wider gaps, and to 0.5% in the narrower. In one more it ended in another electronic state, and was 55% higher. A barrier that rests on an extended curve is rough. Searching 61 defects again, with three times the random moves, found a lower state at 7 of their 183 stable charges (4%).", "definitions": "Q is the mass-weighted distance along the straight line from the higher charge's minimum (x = 0) to the lower's (x = 1). A charge's relaxation energy is its energy at the other's structure above its own minimum. Its phonon energy is from the cell's curvature along Q about that minimum, and its Huang–Rhys factor counts the phonons in its relaxation. A barrier on the curves is the least classical energy at which the two states meet, with the carrier at its band's edge. Tunnelling or a crossing off the line can make a real activation energy far lower, and a repulsive centre's field adds to it. Marcus's is (released − λ)²/4λ, for the mean relaxation energy λ, where the two are within twofold. A capture is inverted if it releases more than the final charge's relaxation energy. Light's energies are vertical ones, between the level and that band's edge. They're given where they lie in the gap and both charges keep the carrier on the defect, and don't show that it glows. A width is at half height, for a Gaussian. It takes one vibration along the line for all those in the cell, and so is narrower than they would give wherever soft and stiff ones both take part. A cross-section is for direct capture by many phonons alone, into one final structure, and is the coefficient over √(3kT/m), with the density-of-states mass. It leaves out capture through excited or hydrogen-like states, other vibrations, Auger capture and light, so a real one can be far larger. The carrier is taken to be in its band, though many oxides trap holes by themselves. A host's atom between the sites, with an empty site beside it, has sometimes just swung aside by about 1 Å, with its bonds whole. A small v is a vacancy.", "notes_with_values_in_HSE06_unless_they_name_another_method": ["Some of these results are doubtful; see the notes after them."], "band_gap_eV": {"HSE06": 8.11, "DD-r²SCAN": 10.15, "HISS": 9.45, "r²SCAN": 7.15}, "level_above_valence_band_eV": {"HSE06": 6.14, "DD-r²SCAN": 7.12, "HISS": 6.72, "r²SCAN": 5.41}, "distance_between_the_minima_u½Å": {"HSE06": 1.12, "DD-r²SCAN": 1.14, "HISS": 1.12, "r²SCAN": 1.13}, "longest_move_of_an_atom_Å": {"HSE06": 0.09, "DD-r²SCAN": 0.1, "HISS": 0.1, "r²SCAN": 0.09}, "part_of_each_relaxation_energy_from_ions_beyond_the_cell_eV": 0.39, "states": [{"charge": 1, "net_spin_μB": 0, "structure_in_HSE06": "One Zr lies on a 6-fold site of Al, with 6 O at 1.97 to 2.14 Å.", "relaxation_energy_eV": {"HSE06": 1.17, "DD-r²SCAN": 1.23, "HISS": 1.23, "r²SCAN": 1.14}, "phonon_energy_meV": {"HSE06": 73, "DD-r²SCAN": 75, "HISS": 76, "r²SCAN": 71}, "Huang_Rhys_factor": {"HSE06": 14.0, "DD-r²SCAN": 15.0, "HISS": 15.0, "r²SCAN": 14.0}}, {"charge": 0, "net_spin_μB": 1, "structure_in_HSE06": "One Zr lies on a 6-fold site of Al, with 6 O at 1.99 to 2.19 Å.", "relaxation_energy_eV": {"HSE06": 1.17, "DD-r²SCAN": 1.24, "HISS": 1.24, "r²SCAN": 1.11}, "phonon_energy_meV": {"HSE06": 72, "DD-r²SCAN": 73, "HISS": 74, "r²SCAN": 70}, "Huang_Rhys_factor": {"HSE06": 15.0, "DD-r²SCAN": 15.0, "HISS": 15.0, "r²SCAN": 14.0}}], "electron_capture": {"reaction": "Zr_Al(+1) + e⁻ → Zr_Al(0)", "centre": "attractive", "energy_released_eV": {"HSE06": 1.97, "DD-r²SCAN": 3.03, "HISS": 2.73, "r²SCAN": 1.74}, "barrier_rests_on_an_extended_curve_in": "HSE06, DD-r²SCAN and HISS", "Marcus's_barrier_eV": {"HSE06": 0.14, "DD-r²SCAN": 0.65, "HISS": 0.46, "r²SCAN": 0.08}, "emitted_light_eV": {"HSE06": 0.8, "DD-r²SCAN": 1.78, "HISS": 1.49, "r²SCAN": 0.63}, "absorbed_light_that_frees_the_carrier_eV": {"HSE06": 3.14, "DD-r²SCAN": 4.25, "HISS": 3.95, "r²SCAN": 2.89}, "doubts_on_the_cross_section": "With the coupling at Zr_Al(+1) instead, HSE06 gives 3.2e-17 cm², though that coupling may be another orbital's. An attractive centre often captures much faster through its hydrogen-like states.", "direct_multiphonon_cross_section_at_300_K_cm²": {"HSE06": 2.8e-15, "DD-r²SCAN": 1.8e-18, "HISS": 2.6e-17, "r²SCAN": 4.6e-15}, "its_range_among_the_hybrids_in_decades": 3.2, "in_HSE06": {"coupling_eV_per_u½Å": 0.044, "coupling_taken_at": "Zr_Al(0)", "Sommerfeld_factor_at_300_K": 10.0, "coefficient_at_300_K_cm³_per_s": 5.2e-08, "cross_section_cm²": {"150 K": 4.8e-15, "450 K": 2.4e-15}, "its_activation_energy_near_300_K_eV": -0.01}}, "hole_capture": {"reaction": "Zr_Al(0) + h⁺ → Zr_Al(+1)", "centre": "neutral", "energy_released_eV": {"HSE06": 6.14, "DD-r²SCAN": 7.12, "HISS": 6.72, "r²SCAN": 5.41}, "barrier_on_the_curves_eV": {"HSE06": "over 2.5", "DD-r²SCAN": "over 2.5", "HISS": "over 2.5", "r²SCAN": "over 2.5"}, "Marcus's_barrier_eV": {"HSE06": "over 2.5", "DD-r²SCAN": "over 2.5", "HISS": "over 2.5", "r²SCAN": "over 2.5"}, "emitted_light_eV": {"HSE06": 4.97, "DD-r²SCAN": 5.9, "HISS": 5.49, "r²SCAN": 4.27}, "its_width_at_0_K_eV": {"HSE06": 0.73, "DD-r²SCAN": 0.75, "HISS": 0.75, "r²SCAN": 0.72}, "absorbed_light_that_frees_the_carrier_eV": {"HSE06": 7.32, "DD-r²SCAN": 8.37, "HISS": 7.95, "r²SCAN": 6.52}, "doubts_on_the_cross_section": "In HSE06 the capture releases over three times its relaxation energy, where one vibration gives far too little, and other routes usually take over.", "direct_multiphonon_cross_section_at_300_K_cm²": {"HSE06": "under 1e-24", "DD-r²SCAN": "under 1e-24", "HISS": "under 1e-24", "r²SCAN": "under 1e-24"}, "in_HSE06": {"coupling_eV_per_u½Å": 0.042, "coupling_taken_at": "Zr_Al(0)", "Sommerfeld_factor_at_300_K": 1.0}}, "agreement_between_methods": {"the_level_lies": {"in the gap's upper half": "HSE06, DD-r²SCAN, HISS and r²SCAN"}, "the_lower_barrier_on_the_curves_is": {"the electron's": "HSE06, DD-r²SCAN, HISS and r²SCAN"}, "the_electron's_capture_is": {"inverted": "HSE06, DD-r²SCAN, HISS and r²SCAN"}, "the_hole's_capture_is": {"inverted": "HSE06, DD-r²SCAN, HISS and r²SCAN"}, "range_of_λ_among_the_hybrids_as_percent_of_its_mean": 5}, "atoms_in_HSE06": {"orbital_that_takes_the_carrier": "By Löwdin's projections at x = 0.5 and one k-point, which can make like atoms differ, it has 82% on Zr1 (mostly d), and 0% on the half of the atoms that is furthest from the defect.", "bonds_and_near_distances_that_change_most_Å_from_+1_to_0": ["O2–Zr1 1.974 → 2.085", "O3–Zr1 1.974 → 2.071", "O2–Al1 2.012 → 1.942", "O2–Al3 1.933 → 1.865", "O3–Al4 1.934 → 1.870", "Al2–O3 2.012 → 1.955"], "columns": "atom | place at x = 0, in Å from the defect's middle | move to x = 1, in Å | moments at x = 0 and 1, in μB | Bader charges likewise", "nearest_atoms": ["Zr1 | 0.00 0.00 0.00 | -0.05 0.03 0.00 | 0.00 0.69 | 2.71 2.18", "O1 | -0.83 1.64 0.72 | -0.02 0.06 0.02 | 0.00 0.01 | -1.59 -1.62", "O2 | 1.83 -0.10 0.72 | 0.06 -0.04 0.02 | 0.00 0.04 | -1.59 -1.66", "O3 | -1.00 -1.54 0.72 | -0.06 -0.07 0.02 | 0.00 0.05 | -1.59 -1.66", "O4 | 0.79 -1.28 -1.52 | 0.00 0.00 -0.01 | 0.00 0.00 | -1.64 -1.66", "O5 | 0.72 1.32 -1.52 | 0.03 0.04 -0.04 | 0.00 0.03 | -1.64 -1.67", "O6 | -1.50 -0.04 -1.52 | -0.04 -0.02 -0.06 | 0.00 0.03 | -1.64 -1.66", "Al1 | 2.47 -1.42 -0.66 | -0.03 0.03 0.03 | 0.00 0.01 | 2.59 2.59", "Al2 | -2.46 -1.43 -0.66 | 0.04 0.01 0.02 | 0.00 0.02 | 2.59 2.59", "Al3 | 2.43 -1.38 2.04 | -0.01 0.01 -0.01 | 0.00 0.01 | 2.59 2.59", "Al4 | -2.41 -1.41 2.04 | 0.01 -0.02 -0.01 | 0.00 0.01 | 2.59 2.59"]}, "curves_in_HSE06": {"columns": "x | Q in u½Å | the cell's energy in eV above its own minimum, of Zr_Al(+1) | of Zr_Al(0). Brackets mark a point that the curve leaves out, as one charge's electrons are changing their state there or before it, and a dash one that wasn't obtained.", "points": ["-1.73 | -1.94 | 2.610 | –", "-1.29 | -1.44 | 1.409 | –", "-0.85 | -0.96 | 0.608 | –", "-0.42 | -0.47 | 0.145 | (1.472)", "0.00 | 0.00 | 0.000 | (0.780)", "0.25 | 0.28 | 0.050 | 0.443", "0.50 | 0.56 | 0.198 | 0.196", "0.75 | 0.84 | 0.440 | 0.049", "1.00 | 1.12 | 0.774 | 0.000", "1.42 | 1.60 | 1.544 | 0.137", "1.89 | 2.12 | 2.669 | 0.596", "2.37 | 2.66 | 4.125 | 1.395", "2.88 | 3.23 | 5.981 | 2.595"]}, "host_crystal": {"primitive_cell_Å": ["-4.7596 0.0000 0.0000", "2.3798 -4.1219 0.0000", "-2.3798 1.3740 4.3321"], "supercell_matrix": [[-2, -3, -1], [0, 2, -1], [3, 0, -1]], "nearest_image_Å": 12.7, "means_over_directions_in_r²SCAN": {"optical_permittivity": 3.1, "static_permittivity": 10.1, "mean_longitudinal_optical_phonon_meV": 108}, "masses_of_one_band_and_valley_in_HSE06": {"electron": {"density_of_states": 0.38, "harmonic_mean": 0.38}, "hole": {"density_of_states": 2.1, "harmonic_mean": 0.9}}}, "notes_on_the_results": {"notes_with_values_in_HSE06_unless_they_name_another_method": ["In HSE06, DD-r²SCAN and HISS the carrier changes its orbital on the defect between the minima. The curves keep to one orbital, so barriers beyond that change are less sure."]}, "run_times": ["HSE06 relaxation and search for lower electronic states in our DFT code, 3 runs (190 atoms): 16 to 32 s each on one H100.", "HSE06 in our DFT code: both charges' relaxations, the points of both curves, and the searches for lower electronic states (190 atoms): 201 s on one H100.", "HSE06 relaxation of the perfect supercell, and band edges in the primitive cell, in our DFT code (190 atoms): 22 s on one H200.", "HSE06 electron–phonon couplings with the band edges in our DFT code (190 atoms): 122 s on one H100.", "DD-r²SCAN in our DFT code: both charges' relaxations, the points of both curves, and the searches for lower electronic states (190 atoms): 286 s on one H100.", "DD-r²SCAN relaxation of the perfect supercell, and band edges in the primitive cell, in our DFT code (190 atoms): 14 s on one H200.", "HISS in our DFT code: both charges' relaxations, the points of both curves, and the searches for lower electronic states (190 atoms): 287 s on one H100.", "HISS relaxation of the perfect supercell, and band edges in the primitive cell, in our DFT code (190 atoms): 28 s on one H200.", "r²SCAN in our DFT code: both charges' relaxations, the points of both curves, and the searches for lower electronic states (190 atoms): 787 s on 32 vCPUs (AMD EPYC 9755).", "r²SCAN relaxation of the perfect supercell, and band edges in the primitive cell, in our DFT code (190 atoms): 12 s on 32 vCPUs (AMD EPYC)."]}